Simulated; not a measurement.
{"formula": "C7H3Br2NO", "space_group": "P-1", "property": "Bader charges", "method": {"name": "r²SCAN+rVV10, with Bader's analysis of the density", "program": "our DFT code", "known_error": "In our tests on over 100 crystals, our DFT code's and VASP's mean charges of an element differed by 0.01 e in the median, and by about 0.3 e at most, in perchlorates, where our DFT code's match a calculation with all the electrons."}, "notes": ["Sites are numbered by element in the order of the structure's list, and are given only where an element's atoms differ by 0.05 e or more.", "A Bader charge is not an oxidation state: in a salt it's usually smaller, and in an alloy it also counts how the atoms share the space.", "Our own script averages the atoms' charges, and gives any maximum of the density on a bond between two like atoms of a non-metal or metalloid to those atoms.", "The remaining notes are on the crystal's structure and ground state.", "In a crystal of molecules, the gap in r²SCAN+rVV10 was typically 35 to 45% narrower than by G₀W₀ in our tests."], "values": {"mean_charges_e": {"C": 0.24, "H": 0.3, "O": -1.2, "N": -1.31, "Br": -0.04}, "charges_of_unlike_sites_e": {"C1": 0.05, "C2": 0.95, "C3": -0.06, "C4": 0.11, "C5": -0.08, "C6": 0.68, "C7": 0.04, "C8": 0.68, "C9": 0.05, "C10": -0.08, "C11": -0.06, "C12": 0.11, "C13": 0.05, "C14": 0.94, "H1": 0.15, "H2": 0.63, "H3": 0.13, "H4": 0.13, "H5": 0.62, "H6": 0.14}, "mean_basin_volumes_Å3": {"C": 9.6, "H": 4.5, "O": 16.0, "N": 21.1, "Br": 34.7}}, "structure": {"cell": {"a": 8.075, "b": 9.014, "c": 11.551, "alpha": 95.13, "beta": 108.1, "gamma": 106.93}, "sites": [["C", "2i", 0.1205, 0.2348, 0.4469], ["C", "2i", 0.1239, 0.4159, 0.62], ["C", "2i", 0.1595, 0.1043, 0.4073], ["C", "2i", 0.1648, 0.2846, 0.5745], ["C", "2i", 0.2327, 0.6222, 0.0715], ["C", "2i", 0.2426, 0.0208, 0.4907], ["C", "2i", 0.247, 0.2038, 0.6606], ["C", "2i", 0.2635, 0.4905, 0.0193], ["C", "2i", 0.2611, 0.6566, 0.1964], ["C", "2i", 0.2842, 0.0738, 0.6177], ["C", "2i", 0.3306, 0.3968, 0.0997], ["C", "2i", 0.3288, 0.5603, 0.2736], ["C", "2i", 0.3655, 0.4302, 0.2255], ["C", "2i", 0.3673, 0.601, 0.4028], ["H", "2i", 0.0544, 0.2969, 0.3812], ["H", "2i", 0.1832, 0.5213, 0.8507], ["H", "2i", 0.2344, 0.7575, 0.2347], ["H", "2i", 0.2793, 0.2424, 0.7589], ["H", "2i", 0.3279, 0.8435, 0.5116], ["H", "2i", 0.4212, 0.3585, 0.2866], ["O", "2i", 0.2303, 0.4489, 0.8987], ["O", "2i", 0.2762, 0.8958, 0.4458], ["N", "2i", 0.0923, 0.5206, 0.6632], ["N", "2i", 0.4003, 0.6404, 0.508], ["Br", "2i", 0.0964, 0.0307, 0.2357], ["Br", "2i", 0.1502, 0.7547, 0.9655], ["Br", "2i", 0.3666, 0.2158, 0.0306], ["Br", "2i", 0.3891, 0.9585, 0.731]], "relaxed_in": "r²SCAN+rVV10", "starting_structure": "a measured one from the Crystallography Open Database"}, "ground_state": {"method": "r²SCAN+rVV10", "program": "our DFT code", "energy_above_hull_meV_per_atom": 332, "magnetic_order": "none"}, "run_times": {"this_property": ["Our DFT code, r²SCAN+rVV10 single point with Bader charges (56 atoms, 60 k-points): 63 s on 16 vCPUs (AMD EPYC)."]}}